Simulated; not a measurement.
{"formula": "ZrRhGa5", "space_group": "P4/mmm", "property": "orbital make-up of the electronic states", "method": {"name": "r²SCAN, with Löwdin's projections of the states", "program": "our DFT code", "known_error": "In our tests on 61 crystals, our DFT code and VASP agreed within 0.05 eV on a centre and 1 point on a share nine times in ten, but another choice of orbitals often changes a share by 10 to 60% of itself, and typically moves a centre by 0.1 eV, or by 0.3 for an early metal's d and 0.7 for a metal's p."}, "notes": ["Our DFT code projects the states on free atoms' orbitals, made orthogonal by Löwdin's method, and our own script averages over energy, so counts and shares are approximate.", "A shell's centre is the mean energy of the middle 80% of its filled states, over all its element's atoms, and its marks are the means around their 10% and 90% points. Its count includes its share of the bonds, so a formally empty shell has one too.", "Energies are from the Fermi level, and states are counted down to −12 eV, or −17 for Zr 4d, Ga 4s and Ga 4p. A shell may have gaps between its marks, so its centre is a mean and needn't be a level. Weight in a distant band can pull a mark far out, and the centre too.", "Densities of states are of both spins, and are converged to about 5%, except beside narrow peaks and in dips. Those at the Fermi level are averaged over about 0.1 eV, so beside a steep edge they take in its tail.", "The rest of the states lies in shells that aren't named, such as most elements' outer s, or in no orbital, as between the atoms. Most metals' empty p shells aren't projected on, so their neighbours' counts and shares take in part of that weight."], "structure": {"cell": {"a": 4.199, "c": 6.677}, "sites": [["Zr", "1a", 0, 0, 0], ["Rh", "1b", 0, 0, 0.5], ["Ga", "1c", 0.5, 0.5, 0], ["Ga", "4i", 0, 0.5, 0.2951]], "relaxed_in": "r²SCAN", "starting_structure": "a calculated one, made by putting other elements into a structure from the Materials Project or the Crystallography Open Database and relaxing it with the learned potential PET-OMat"}, "values": {"filled_shells": {"Zr 4d": {"electrons_per_atom": 3.3, "centre_eV": -2.97, "lower_mark_eV": -7.0, "upper_mark_eV": -0.6}, "Rh 4d": {"electrons_per_atom": 8.4, "centre_eV": -3.48, "lower_mark_eV": -5.6, "upper_mark_eV": -1.6}, "Ga 4s": {"electrons_per_atom": 1.0, "centre_eV": -7.17, "lower_mark_eV": -10.2, "upper_mark_eV": -3.2}, "Ga 4p": {"electrons_per_atom": 2.0, "centre_eV": -4.19, "lower_mark_eV": -8.8, "upper_mark_eV": -1.1}}, "states_at_the_fermi_level_per_eV_per_atom": 0.31, "mean_states_per_eV_per_atom_in_ranges_from_the_fermi_level": {"−1.5 to 0 eV": 0.31, "−0.3 to 0 eV": 0.3, "0 to 0.3 eV": 0.33, "0 to 1.5 eV": 0.44}, "shares_at_the_fermi_level_percent": {"Ga 4p": 42, "Zr 4d": 27, "Ga 4s": 14, "Rh 4d": 13, "the rest": 4}, "states_at_the_fermi_level_per_eV_per_atom_of_its_element": {"Zr 4d": 0.59, "Rh 4d": 0.27, "Ga 4s": 0.062, "Ga 4p": 0.18}}, "ground_state": {"method": "r²SCAN", "program": "our DFT code", "energy_above_hull_meV_per_atom": 0, "magnetic_order": "none"}, "notes_on_the_results": {"notes": ["Within 1.5 eV of the Fermi level the density of states, per eV and atom and averaged over about 0.1 eV, is highest (0.68) at the upper end of that range. Within 1.5 eV of the Fermi level it is lowest (0.26) at −0.40 eV."]}, "run_times": {"this_property": ["Our DFT code, r²SCAN single point with density of states (7 atoms, 486 k-points, 2,560-point k-mesh for the density of states): 41 s on 4 vCPUs (AMD EPYC)."]}}